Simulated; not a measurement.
{"formula": "La2Pt6Al", "space_group": "P-3m1", "property": "Bader charges", "method": {"name": "r²SCAN, with Bader's analysis of the density", "program": "our DFT code", "known_error": "In our tests on over 100 crystals, our DFT code's and VASP's mean charges of an element differed by 0.01 e in the median, and by about 0.3 e at most, in perchlorates, where our DFT code's match a calculation with all the electrons."}, "notes": ["A Bader charge is not an oxidation state: in a salt it's usually smaller, and in an alloy it also counts how the atoms share the space.", "Our own script averages the atoms' charges, and gives any maximum of the density on a bond between two like atoms of a non-metal or metalloid to those atoms.", "Electrons between the atoms, as in an electride, count as an atom's unless the density has a maximum there.", "The values leave out spin–orbit coupling."], "structure": {"cell": {"a": 5.727, "c": 6.023}, "sites": [["La", "2d", "1/3", "2/3", 0.166], ["Pt", "6i", 0.1709, 0.8291, 0.6916], ["Al", "1a", 0, 0, 0]], "relaxed_in": "r²SCAN", "starting_structure": "a calculated one from the Alexandria database"}, "values": {"mean_charges_e": {"La": 1.66, "Pt": -0.9, "Al": 2.1}, "mean_basin_volumes_Å3": {"La": 18.8, "Pt": 21.4, "Al": 5.4}}, "ground_state": {"method": "r²SCAN", "program": "our DFT code", "energy_above_hull_meV_per_atom": 15, "magnetic_order": "none"}, "run_times": {"this_property": ["Our DFT code, r²SCAN single point with Bader charges (9 atoms, 600 k-points): 24 s on 4 vCPUs (AMD EPYC)."]}}